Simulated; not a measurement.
{"formula": "Co3Ni8", "space_group": "C2/m", "property": "relaxed structure and formation energy", "method": {"name": "r²SCAN", "program": "dft", "known_error": "On magnetic metals in our tests, it missed measured formation enthalpies by 0.08 eV per atom and volumes by 2% on average. Its competing phases and elements may have used one too. Put on one zero, their energies agreed within 0.13 meV per atom in nine of ten, but about one magnetic run in fifty ended in another state."}, "notes": ["A learned potential took the relaxation's first steps, and DFT finished it. No distortion of lower symmetry was looked for, except any that an order of spins or orbitals brings, so the crystal may be unstable against one.", "The hull is built from a list of measured and predicted phases of these elements, in the same method. Most of those were relaxed by a learned potential and then loosely by DFT, which in a few left the potential's cell as it was.", "In our tests the cohesive energies of 22 transition metals missed by 0.4 eV per atom on average, and a compound carries its elements' errors in proportion.", "The states at the Fermi level are averaged over about 0.1 eV.", "A label such as Co1 counts that element's sites, in the structure's order.", "The formation energy is relative to ferromagnetic fcc Co (lower in r²SCAN than its usual form) and ferromagnetic fcc Ni.", "Our list of phases has no other structure of this formula, so none was compared.", "r²SCAN puts the magnetic metals Cr, Fe and Co too low in energy beside many of their compounds, so one that has been made can seem unstable, most of all where that element is among its competing phases. In our tests, the formation energies of CoSb, Co₂P, Zr₂Co, HfCo₂, FeGe, FeSi and Cr₃Si lay about 0.1 to 0.2 eV per atom above measured ones, but those of Pt's alloys with Cr or Fe (CrPt₃, FePt, FePt₃ and Fe₃Pt) lay about as far below.", "r²SCAN can give a metal moments that are too large, or that the real one lacks, and can choose the wrong order."], "structure": {"cell": {"a": 7.864, "b": 3.468, "c": 8.802, "beta": 104.37}, "sites": [["Co", "2a", 0, 0, 0], ["Co", "4i", 0.4572, 0, 0.1813], ["Ni", "4i", 0.0874, 0, 0.6361], ["Ni", "4i", 0.1833, 0, 0.2708], ["Ni", "4i", 0.2717, 0, 0.9096], ["Ni", "4i", 0.3621, 0, 0.5464]], "relaxed_in": "r²SCAN", "before_relaxation": {"source": "a calculated one from the Alexandria database", "space_group": "C2/m", "cell": {"a": 7.898, "b": 3.514, "c": 8.932, "beta": 105.04}, "sites": [["Co", "2a", 0, 0, 0], ["Co", "4i", 0.4566, 0, 0.1818], ["Ni", "4i", 0.0889, 0, 0.6364], ["Ni", "4i", 0.1819, 0, 0.2698], ["Ni", "4i", 0.2728, 0, 0.9106], ["Ni", "4i", 0.363, 0, 0.5468]]}}, "values": {"formation_energy_eV_per_atom": -0.004, "energy_above_hull_meV_per_atom": 10, "cohesive_energy_eV_per_atom": 4.68, "band_gap_eV": 0.0, "states_at_fermi_level_per_eV_per_atom": 0.84, "unenhanced_sommerfeld_coefficient_mJ_per_K2_per_mol_of_atoms": 1.98, "density_g_per_cm3": 9.23, "volume_Å3_per_atom": 10.57, "magnetic_order": "ferromagnetic", "kind_of_order_is_decided_in_this_method": true, "net_moment_μB_per_formula_unit": 11.37, "dimensions_of_bonding": 3, "is_polar": false, "nearest_neighbours_Å": {"Ni–Ni": 2.43, "Co–Co": 2.44, "Co–Ni": 2.45}, "neighbours": {"Co1": "4 Co at 2.44 Å and 8 Ni (4 at 2.46 and 4 at 2.48 Å) [cuboctahedron]", "Co2": "2 Co at 2.44 Å and 10 Ni at 2.45 to 2.48 Å [cuboctahedron]", "Ni1": "2 Co at 2.45 Å and 10 Ni at 2.45 to 2.49 Å [cuboctahedron]", "Ni2": "8 Ni at 2.44 to 2.49 Å and 4 Co (1 at 2.46 and 3 at 2.47 Å) [cuboctahedron]", "Ni3": "5 Ni (2 at 2.43, 2 at 2.44 and 1 at 2.48 Å) and 7 Co (2 at 2.46, 1 at 2.47 and 4 at 2.48 Å) [cuboctahedron]", "Ni4": "11 Ni at 2.45 to 2.50 Å and 1 Co at 2.46 Å [cuboctahedron]"}, "lowest_mixture_of_other_formulas": [{"formula": "CoNi8", "space_group": "I4/mmm", "share_of_atoms": 0.584, "formation_energy_eV_per_atom": -0.007, "structure_is_from": "Alexandria"}, {"formula": "CoNi", "space_group": "Pmma", "share_of_atoms": 0.416, "formation_energy_eV_per_atom": -0.024, "structure_is_from": "our own calculations"}], "energy_above_that_mixture_meV_per_atom": 10}, "notes_on_the_results": {"notes": ["The relaxed crystal is itself among the listed phases, one from Alexandria."]}, "run_times": {"relaxation_and_ground_state": ["The learned potential PET-OMat, first guess at the structure, which DFT may not use (11 atoms): 8 s on 4 vCPUs (Intel Xeon).", "r²SCAN single point, 2 runs (11 atoms): 10 s (96 k-points, spin-polarised) and 18 s (450 k-points, light settings) on 4 vCPUs (AMD EPYC).", "r²SCAN single point, 11 runs (spin-polarised): from 13 s (11 atoms, 484 k-points, light settings) to 77 s (44 atoms, 120 k-points, light settings) on 16 vCPUs, summing to 5.8 min.", "r²SCAN relaxation, 5 runs (spin-polarised): from 24 s (11 atoms, 384 k-points, 6 steps) to 82 s (22 atoms, 192 k-points, 6 steps) on 16 vCPUs (AMD EPYC), summing to 4.0 min.", "r²SCAN single point, 37 runs (spin-polarised, light settings): from 39 s (11 atoms, 450 k-points) to 15 min (22 atoms, 225 k-points) on 16 vCPUs (AMD EPYC), summing to 98 min.", "r²SCAN single point, 3 runs (22 atoms, spin-polarised, light settings): from 4.0 min (242 k-points) to 4.5 min (240 k-points) on 32 vCPUs (AMD EPYC), summing to 13 min.", "r²SCAN single point, with its SCF unconverged (22 atoms, 240 k-points, spin-polarised, light settings): 2.6 min on 16 vCPUs (AMD EPYC).", "r²SCAN single point with band energies, 2 runs (11 atoms, 768 k-points, bands at 267 k-points, spin-polarised): 6.5 to 6.6 min each on 4 vCPUs (AMD EPYC 7R43).", "Together these used 37 vCPU-hours."]}}